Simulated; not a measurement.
{"formula": "Ca8Ir2Pt", "space_group": "Cm", "property": "Bader charges", "method": {"name": "r²SCAN, with Bader's analysis of the density", "program": "our DFT code", "known_error": "In our tests on over 100 crystals, our DFT code's and VASP's mean charges of an element differed by 0.01 e in the median, and by about 0.3 e at most, in perchlorates, where our DFT code's match a calculation with all the electrons."}, "notes": ["Sites are numbered by element in the order of the structure's list, and are given only where an element's atoms differ by 0.05 e or more.", "A Bader charge is not an oxidation state: in a salt it's usually smaller, and in an alloy it also counts how the atoms share the space.", "Our own script averages the atoms' charges, and gives any maximum of the density on a bond between two like atoms of a non-metal or metalloid to those atoms.", "Electrons between the atoms, as in an electride, count as an atom's unless the density has a maximum there.", "The values leave out spin–orbit coupling."], "structure": {"cell": {"a": 8.684, "b": 12.777, "c": 5.992, "beta": 107.79}, "sites": [["Ca", "2a", 0, 0, 0], ["Ca", "2a", 0.2744, 0, 0.5994], ["Ca", "4b", 0.1286, 0.2795, 0.7899], ["Ca", "4b", 0.3373, 0.3662, 0.3735], ["Ca", "4b", 0.4333, 0.1355, 0.1876], ["Ir", "4b", 0.1413, 0.1849, 0.3021], ["Pt", "2a", 0.6299, 0, 0.9708]], "relaxed_in": "r²SCAN", "starting_structure": "a calculated one from the Alexandria database"}, "values": {"mean_charges_e": {"Ca": 1.15, "Ir": -3.29, "Pt": -2.62}, "charges_of_unlike_sites_e": {"Ca1": 1.18, "Ca2": 1.19, "Ca3": 1.23, "Ca4": 1.07, "Ca5": 1.12}, "mean_basin_volumes_Å3": {"Ca": 18.6, "Ir": 57.5, "Pt": 52.7}}, "ground_state": {"method": "r²SCAN", "program": "our DFT code", "energy_above_hull_meV_per_atom": 77, "magnetic_order": "none"}, "run_times": {"this_property": ["Our DFT code, r²SCAN single point with Bader charges (11 atoms, 324 k-points): 35 s on 16 vCPUs (Intel Xeon)."]}}